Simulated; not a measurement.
{"formula": "MgHfRh2Ga2", "space_group": "P-3m1", "property": "Bader charges", "method": {"name": "r²SCAN, with Bader's analysis of the density", "program": "our DFT code", "known_error": "In our tests on over 100 crystals, our DFT code's and VASP's mean charges of an element differed by 0.01 e in the median, and by about 0.3 e at most, in perchlorates, where our DFT code's match a calculation with all the electrons."}, "notes": ["A Bader charge is not an oxidation state: in a salt it's usually smaller, and in an alloy it also counts how the atoms share the space.", "Our own script averages the atoms' charges, and gives any maximum of the density on a bond between two like atoms of a non-metal or metalloid to those atoms.", "Electrons between the atoms, as in an electride, count as an atom's unless the density has a maximum there.", "The values leave out spin–orbit coupling."], "structure": {"cell": {"a": 4.329, "c": 5.926}, "sites": [["Mg", "1a", 0, 0, 0], ["Hf", "1b", 0, 0, 0.5], ["Rh", "2d", "1/3", "2/3", 0.245], ["Ga", "2d", "1/3", "2/3", 0.7559]], "relaxed_in": "r²SCAN", "starting_structure": "a calculated one from the Alexandria database"}, "values": {"mean_charges_e": {"Mg": 1.6, "Hf": 1.62, "Rh": -1.46, "Ga": -0.15}, "mean_basin_volumes_Å3": {"Mg": 5.5, "Hf": 14.0, "Rh": 22.4, "Ga": 15.9}}, "ground_state": {"method": "r²SCAN", "program": "our DFT code", "energy_above_hull_meV_per_atom": 101, "magnetic_order": "none"}, "run_times": {"this_property": ["Our DFT code, r²SCAN single point with Bader charges (6 atoms, 972 k-points): 24 s on 4 vCPUs (Intel Xeon)."]}}